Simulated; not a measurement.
{"formula": "Sc2Se3", "space_group": "C2/m", "property": "point defect", "of": {"defect": "interstitial Se"}, "method": {"name": "HSE06 supercell at one k-point, with the atoms held where r²SCAN left them after a search in PBEsol, and corrected for its size", "program": "VASP 6.6.1, with our DFT code for the band gap and the permittivities, and pydefect 0.10.1 for the correction"}, "notes": ["Charges from 0 to −2 were calculated, in a supercell of 50 atoms whose images lie 10.9 Å apart. There, at one mean-value k-point, away from Γ, VASP relaxed eleven defect structures with PBEsol, and then, with r²SCAN, the best at each charge that the defect held. A relaxation stops, often at its first step in the second functional, once it is predicted to gain under 4 meV more in the first or 8 meV in the second, and that gain is counted. One that runs out of steps may have up to 50 meV left. The size correction (after Kumagai and Oba) uses a static permittivity of 22 to 24 by axis.", "VASP then ran HSE06 on one of the defect's structures and on the perfect cell, with the atoms held. Those are the states that were stable in r²SCAN or might become so, and the hybrid hasn't tested any other charge. The valence-band top is the perfect cell's highest level, moved by r²SCAN's step from its k-point to the true top, and the gap of 1.4 eV is HSE06's by our DFT code.", "Only its likeliest places were calculated, so a lower one may have been missed. Only the nearest neighbours are listed, so longer bonds may be left out."], "caution": "Some of these results are doubtful; see the notes after them.", "values": {"host_band_gap_eV": 1.4, "stable_charges": [0], "further_charges_may_be_stable": true, "transition_levels": []}, "structure": {"cell": {"a": 6.67, "b": 11.542, "c": 6.666, "beta": 109.55}, "sites": [["Sc", "2a", 0, 0, 0], ["Sc", "2d", 0, 0.5, 0.5], ["Sc", "4g", 0, 0.3339, 0], ["Se", "4i", 0.2565, 0, 0.7514], ["Se", "8j", 0.2487, 0.3362, 0.7553]], "relaxed_in": "r²SCAN", "starting_structure": "a calculated one from the Alexandria database"}, "ground_state": {"method": "r²SCAN", "program": "our DFT code", "energy_above_hull_meV_per_atom": 0, "magnetic_order": "none"}, "notes_on_the_results": {"notes": ["The defect is neutral at every Fermi level, with no level found in the gap. No positive state was found to be stable in the gap. No negative state was found to be stable in the gap.", "Counting from the valence-band top, the study from r²SCAN's energies, in the same gap, has no level in the gap.", "At a charge of 0, it has 2 Se at 2.42 to 2.85 Å and 3 Sc at 2.63 to 2.83 Å, and one Se atom has moved 1.3 Å away from it.", "No run was made at a positive charge, since the search stops where PBEsol shows no level of the defect's own for more holes, so such a state isn't ruled out.", "Another form of this crystal is 2 meV per atom lower, so this one may be unstable to a distortion that this supercell can't hold.", "The remaining notes are on the crystal's structure and ground state.", "At its size, the gap in r²SCAN is typically 20 to 40% too narrow, by our tests, and can be under half the real one."], "on_the_method": {"known_error": "This sort of defect wasn't checked systematically, but donors' levels deeper than 0.1 eV were 0.3 eV from measured ones on average, and anion vacancies' 0.5 eV."}}, "run_times": {"this_property": ["Our DFT code, r²SCAN single point (10 atoms, 36 k-points): 6 s on 4 vCPUs (AMD EPYC).", "Our DFT code, HSE06 single point (10 atoms, 4×4×4 k-mesh): 45 s on 16 vCPUs (AMD EPYC).", "Our DFT code, r²SCAN single point with band energies (10 atoms, 84 k-points, bands at 4 k-points): 13 s on 4 vCPUs (AMD EPYC).", "Our DFT code, r²SCAN DFPT Γ-point phonons, permittivity and Born charges with their ground state (10 atoms, 4×4×4 k-mesh, 6×6×6 k-mesh for the density and further k-points of its own for the field's response): 92 s on 16 vCPUs (AMD EPYC).", "pydefect, finite-size charge corrections, 6 runs: 2 to 3 s each on 4 vCPUs (AMD EPYC), summing to 16 s.", "Its runs, timed or not, include those on the perfect crystal, and the semilocal search for the defect's structures."]}}